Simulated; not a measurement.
{"formula": "PtHg2", "space_group": "P4/mmm", "property": "relaxed structure and ground state", "method": {"name": "rev-vdW-DF2", "program": "VASP 6.6.1", "in_general": "The crystal is relaxed with density functional theory in VASP, a plane-wave PAW code, using rev-vdW-DF2, a nonlocal van der Waals functional, with spin. DFT starts from a learned potential's guess (PET-MAD or PET-OMat) where that lies near the starting structure, and from the starting structure too where the guess goes far. A few collinear magnetic orders are tried wherever a moment survives, and the relaxation keeps the starting symmetry unless such an order lowers it. All this is at 0 K, for perfectly ordered crystals, without zero-point energy, spin–orbit coupling or a Hubbard U. VASP gives the energies, forces and stresses, and our own optimiser moves the atoms and the cell, with the stress corrected for the finite cutoff."}, "structure": {"cell": {"a": 4.773, "c": 2.966}, "sites": [["Pt", "1a", 0, 0, 0], ["Hg", "2e", 0, 0.5, 0.5]], "relaxed_in": "rev-vdW-DF2", "starting_structure": "a measured one from the Crystallography Open Database", "before_relaxation": {"space_group": "P4/mmm", "cell": {"a": 4.687, "c": 2.913}, "sites": [["Pt", "1a", 0, 0, 0], ["Hg", "2e", 0, 0.5, 0.5]]}}, "values": {"volume_Å3_per_atom": 22.53, "density_g_per_cm3": 14.65, "formation_energy_eV_per_atom": -0.031, "band_gap_eV": 0.0, "magnetic_order": "none"}, "measured": ["Measured at an unlisted temperature: a = 4.687 Å and c = 2.913 Å (Monatshefte für Chemie 84, 211, 1953; COD 1523216). The relaxed volume is 5.6% larger."], "notes_on_the_results": {"notes": ["Relaxed PtHg₂: space group P4/mmm, 3 atoms in the primitive cell, 22.53 Å³ per atom, 14.65 g/cm³", "Neighbours: Pt has 8 Hg at 2.81 Å and 2 Pt at 2.97 Å. Hg has 4 Pt at 2.81 Å and 6 Hg (2 at 2.97 and 4 at 3.38 Å).", "Formation energy: −0.031 eV per atom, from fcc Pt (space group Fm-3m) and β-Hg (space group I4/mmm; rev-vdW-DF2 puts this form 18 meV per atom lower than α-Hg).", "Magnetism: no moments. No lower state came from starting with parallel spins.", "Band gap (rev-vdW-DF2): none, so it is a metal. The density of states at the Fermi level, averaged over about 0.1 eV, is 0.34 per eV per atom."]}, "run_times": {"this_calculation": ["VASP, rev-vdW-DF2 single point, 3 runs (3 atoms, light settings): from 18 s (350 k-points) to 32 s (350 k-points, spin-polarised) on 16 vCPUs (AMD EPYC), summing to 81 s.", "The learned potential PET-OMat, finite-difference Hessian to precondition DFT's relaxation, 2 runs (3 atoms): 9 to 10 s each on 4 vCPUs (Intel Xeon).", "VASP, rev-vdW-DF2 relaxation, 2 runs (3 atoms, 3 steps): 55 s (300 k-points) and 2.6 min (1,536 k-points) on 16 vCPUs.", "VASP, rev-vdW-DF2 single point with band energies (3 atoms, 648 k-points, bands at 165 k-points): 49 s on 16 vCPUs (AMD EPYC).", "Together these used 92 vCPU-minutes."]}}